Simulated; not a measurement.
{"formula": "LiTaO3", "space_group": "R3c", "property": "a dopant's or impurity's charge states, levels and formation energy", "of": {"defect": "Cl on O's site"}, "series": ["Guests on O's site in LiTaO3 (R3c)", "Cl on O's site in different crystals"], "results": {"r²SCAN": {"method": {"name": "r²SCAN supercell at one k-point, searched from several starting structures in PBEsol, corrected for its size, and set against HSE06's band edges, with the energies of the states that are stable or nearly so from a larger supercell of 190 atoms", "program": "VASP 6.6.1 for the supercells and the alignment of the band edges, and our DFT code for the host's permittivities, gap in HSE06 and competing phases, with our own scripts for the search, the relaxations and the size correction", "known_error": "As it's run here, 16 levels of single donors were 0.12 eV from measured ones on average, or 39% of their mean depth. It gave no value for 4 more, which may be the harder ones. The tests of the method as it's run here weren't blind: the calculation, and our rules for which values count, were refined after results on those cases had been seen, though nothing was fitted to them. With earlier builds and no larger supercell, a blind test missed our pass mark on 20 donors, whose depths were 0.15 eV from measured ones on average (75% of the mean depth). Formation energies were checked only for 8 interstitial 3d metals in Si, and were 0.43 eV (16%) from measured ones on average, and mostly too low.", "formation_energies": "They are VASP's, all lowered by 0.17 eV, which is our DFT code's difference from it on single points at a charge of +1, each with its own elements. That is because VASP's PAW files here are lighter."}, "values": {"host_band_gap_in_HSE06_eV": 5.44, "stable_charges": [1, 0], "further_charges_may_be_stable": true, "transition_levels": [{"charges": "+1/0", "rests_on": "the carrier's orbital in the distorted cell without it, which avoids self-interaction", "above_valence_band_eV": 4.89, "below_conduction_band_eV": 0.55, "kind": "electron localised at the defect"}], "formation_energy_with_fermi_level_at_valence_band_top_eV": {"+1": -2.26, "0": 2.63}, "formation_energy_with_fermi_level_in_mid_gap_eV": 0.46, "growth_for_these_energies": {"favours_the_defect": "most", "chemical_potentials_from_elements_at_0_K_eV": {"Cl": -2.38, "O": -4.2}, "in_equilibrium_with": ["solid LiCl from the Materials Project", "solid LiTa₄O₈ (structure by analogy)", "solid LiTa₃O₈ from the Materials Project"]}, "unpaired_electrons": {"+1": 0, "0": 1}, "capture_of_a_carrier": {"charge_before": 0, "captures": "hole", "zero_phonon_line_eV": 4.89, "relaxation_energy_eV": 0.84, "mean_phonon_energy_meV": 86, "huang_rhys_factor": 9.8, "classical_barrier_to_nonradiative_capture_eV": 4.89, "emission_peak_if_radiative_eV": 4.05, "emission_width_at_300_K_eV": 0.66}}, "bader_charges": {"method": "Bader's partition of r²SCAN's density in our DFT code, on VASP's structures and spins, in units of e. They are usually much smaller than formal charges.", "by_the_cell's_charge": {"+1": {"guest": -0.71, "atom_that_it_replaces": -1.32, "nearest_neighbours": [{"element": "Li", "count": 2, "mean_charge": 0.9, "in_the_perfect_crystal": 0.91}, {"element": "Ta", "count": 2, "mean_charge": 2.98, "in_the_perfect_crystal": 3.05}]}}}, "second_code": {"method": "Our DFT code repeated the stable states in r²SCAN as single points on VASP's structures and spins, with its own PAW files and its own energies of the elements. It then searched each for a lower electronic state, with the spin free and the atoms held. The structures, the band edges, any change in a larger supercell and any hydrogen-like estimate are taken from the first calculation, so those aren't checked. For a localised carrier only the closed shell at its structure was repeated, since its energy is taken from that.", "levels_above_valence_band": {"(+1/0)": {"VASP_eV": 4.89, "dft_eV": 4.91, "difference_as_percent_of_the_gap": 0.3}}, "formation_energy_from_the_elements_in_mid_gap": {"VASP_eV": 2.45, "dft_eV": 2.28, "difference_as_percent": -7.0}, "search_by_charge": {"+1": "It found no state more than 0.05 eV lower."}}}, "HSE06": {"method": {"name": "HSE06 supercell at one k-point, with the atoms relaxed from where r²SCAN left them after a search in PBEsol, and corrected for its size, with r²SCAN's changes of energy in a larger supercell of 190 atoms", "program": "Our DFT code, after the semilocal runs in VASP 6.6.1, with our own scripts for the search, the relaxations and the size correction", "known_error": "As it's run here, 19 levels of single donors were 0.10 eV from measured ones on average, or 32% of their mean depth. It gave no value for 1 more, which may be the harder ones. The tests of the method as it's run here weren't blind: the calculation, and our rules for which values count, were refined after results on those cases had been seen, though nothing was fitted to them. With an earlier build of VASP, no larger supercell and the atoms held, a blind test missed our pass mark on 20 donors, whose depths were 0.13 eV from measured ones on average (59% of the mean depth)."}, "values": {"host_band_gap_eV": 5.43, "stable_charges": [1, 0], "further_charges_may_be_stable": true, "transition_levels": [{"charges": "+1/0", "above_valence_band_eV": 5.15, "below_conduction_band_eV": 0.28}], "capture_of_a_carrier": {"charge_before": 0, "captures": "hole", "zero_phonon_line_eV": 5.15, "relaxation_energy_eV": 0.9, "mean_phonon_energy_meV": 87, "huang_rhys_factor": 10.4, "classical_barrier_to_nonradiative_capture_eV": 5.02, "emission_peak_if_radiative_eV": 4.25, "emission_width_at_300_K_eV": 0.68}}}, "DD-RSH-CAM": {"method": {"name": "DD-RSH-CAM supercell at one k-point, with the atoms relaxed from where r²SCAN left them after a search in PBEsol, and corrected for its size, with r²SCAN's changes of energy in a larger supercell of 190 atoms", "program": "Our DFT code, after the semilocal runs in VASP 6.6.1, with our own scripts for the search, the relaxations and the size correction", "known_error": "As it's run here, 20 levels of single donors were 0.15 eV from measured ones on average, or 50% of their mean depth, and mostly too deep. The tests of the method as it's run here weren't blind: the calculation, and our rules for which values count, were refined after results on those cases had been seen, though nothing was fitted to them. With an earlier build of VASP, no larger supercell and the atoms held, a blind test missed our pass mark on 17 donors, whose depths were 0.19 eV from measured ones on average (79% of the mean depth)."}, "values": {"host_band_gap_eV": 6.54, "stable_charges": [1, 0], "further_charges_may_be_stable": true, "transition_levels": [{"charges": "+1/0", "above_valence_band_eV": 5.87, "below_conduction_band_eV": 0.67}], "capture_of_a_carrier": {"charge_before": 0, "captures": "hole", "zero_phonon_line_eV": 5.87, "relaxation_energy_eV": 1.07, "mean_phonon_energy_meV": 88, "huang_rhys_factor": 12.2, "classical_barrier_to_nonradiative_capture_eV": 5.4, "emission_peak_if_radiative_eV": 4.8, "emission_width_at_300_K_eV": 0.75}}}}, "agreement": "The functionals r²SCAN, HSE06 and DD-RSH-CAM agree that this defect can turn positive (a donor level), and that it is stable at a charge of +1 and 0. A level counts here however deep it is, and needn't dope the crystal. Further charges may be stable in each. The one level that can be compared is (+1/0): r²SCAN, HSE06 and DD-RSH-CAM put it 90%, 95% and 90% of the way up their gaps, and differ by 5% of the gap. These results aren't independent: the hybrids start from r²SCAN's structures and spins, or from each other's, and try no other charge, and r²SCAN takes HSE06's band edges.", "formation_energy_from_the_elements_in_mid_gap": {"about": "The guest comes from its element at 0 K, and any atom that it replaces returns to its own, so no compound limits their chemical potentials. The Fermi level is in the middle of HSE06's gap, and each method has its own lowest charge there. The elements have r²SCAN's structures and magnetic orders in each method, but for weak moments and moves worth under 0.05 eV, and any change that r²SCAN found in a larger supercell is added in each. Unless it's noted otherwise, the r²SCAN and rev-vdW-DF2 values are VASP's, shifted by our DFT code's difference from it on single points in r²SCAN. The HSE06 value comes from the same code and supercells as its levels, with no dispersion forces. The rev-vdW-DF2 value comes from single points in VASP on r²SCAN's structures and spins, at each charge within 0.5 eV of the lowest in r²SCAN. HSE06's and rev-vdW-DF2's formation energies haven't been checked against measurements.", "r²SCAN": {"program": "VASP, shifted towards our DFT code", "charge": 1, "energy_eV": 2.28}, "HSE06": {"program": "our DFT code", "charge": 1, "energy_eV": 2.24, "by_charge_with_fermi_level_at_valence_band_top_eV": {"+1": -0.47, "0": 4.67}}, "rev-vdW-DF2": {"program": "VASP, shifted towards our DFT code", "charge": 1, "energy_eV": 2.27}, "agreement": {"on_the_sign": "they agree", "spread_eV": 0.04, "spread_as_percent_of_the_mean_size": 2}}, "explaining_quantities": {"about": "These are for the first supercell, and the charges that came out stable, except those whose energy is only an estimate. Each functional relaxes from the last one's structure, and stops once it's predicted to gain under 8 meV more (16 in r²SCAN, after its first step), so distances may be a few hundredths of an Å off its own minimum, or still the last one's. One k-point can split bonds that should be equal, by as much as 6% for a soft centre in a narrow gap, and so a splitting of that size doesn't show a real distortion. A guest's move off its site may be false too. Orbitals are Kohn–Sham ones at the supercell's one k-point, which misses the band edges, and count from that functional's own valence-band top with no correction for the cell's charge, so they aren't transition levels. The nearest atoms needn't all be bonded.", "host_band_edges_on_r²SCAN's_structure_with_the_mean_potentials_aligned": {"r²SCAN": {"valence_band_top_eV": 0.0, "conduction_band_bottom_eV": 4.33}, "HSE06": {"valence_band_top_eV": -0.72, "conduction_band_bottom_eV": 4.71}}, "host_static_permittivity_in_r²SCAN_principal_values": [34.2, 39.5, 39.5], "r²SCAN": {"moments_and_shares": "within VASP's atomic spheres", "nearest_atoms_of_the_replaced_atom_Å": {"Ta": [1.92, 2.06], "Li": [2.03, 2.27]}, "by_charge": {"+1": {"nearest_atoms_Å": {"Li": [2.2, 2.5], "Ta": [2.42, 2.45]}, "guest_off_its_site_Å": 0.35, "largest_move_of_a_host_atom_Å": 0.47, "the_cell's_moment_μB": 0, "highest_filled_orbital": {"eV": -0.01, "percent_on_the_guest": 4}, "lowest_empty_orbital": {"eV": 4.41, "percent_on_the_guest": 0}}, "0": {"nearest_atoms_Å": {"Li": [2.19, 2.48], "Ta": [2.37, 2.45]}, "guest_off_its_site_Å": 0.37, "largest_move_of_a_host_atom_Å": 0.47, "percent_of_the_trapped_carrier_on_the_guest": 1}}}, "HSE06": {"moments_and_shares": "Hirshfeld's and Voronoi's, in our DFT code", "nearest_atoms_of_the_replaced_atom_Å": {"Ta": [1.91, 2.06], "Li": [2.05, 2.28]}, "by_charge": {"+1": {"nearest_atoms_Å": {"Li": [2.19, 2.5], "Ta": [2.41, 2.45]}, "guest_off_its_site_Å": 0.37, "largest_move_of_a_host_atom_Å": 0.47, "the_cell's_moment_μB": 0, "highest_filled_orbital": {"eV": -0.02, "percent_on_the_guest": 7}, "lowest_empty_orbital": {"eV": 5.57, "percent_on_the_guest": 1}}, "0": {"nearest_atoms_Å": {"Li": [2.19, 2.48], "Ta": [2.37, 2.45]}, "guest_off_its_site_Å": 0.39, "largest_move_of_a_host_atom_Å": 0.48, "the_cell's_moment_μB": 1, "moment_on_the_guest_μB": 0.04, "highest_filled_orbital": {"eV": 4.57, "percent_on_the_guest": 5}, "lowest_empty_orbital": {"eV": 5.6, "percent_on_the_guest": 1}}}}, "DD-RSH-CAM": {"moments_and_shares": "Hirshfeld's and Voronoi's, in our DFT code", "nearest_atoms_of_the_replaced_atom_Å": {"Ta": [1.91, 2.06], "Li": [2.06, 2.28]}, "by_charge": {"+1": {"nearest_atoms_Å": {"Li": [2.19, 2.5], "Ta": [2.41, 2.45]}, "guest_off_its_site_Å": 0.39, "largest_move_of_a_host_atom_Å": 0.48, "the_cell's_moment_μB": 0, "highest_filled_orbital": {"eV": 0.01, "percent_on_the_guest": 19}, "lowest_empty_orbital": {"eV": 6.7, "percent_on_the_guest": 1}}, "0": {"nearest_atoms_Å": {"Li": [2.19, 2.49], "Ta": [2.35, 2.45]}, "guest_off_its_site_Å": 0.41, "largest_move_of_a_host_atom_Å": 0.48, "the_cell's_moment_μB": 1, "moment_on_the_guest_μB": 0.05, "highest_filled_orbital": {"eV": 4.74, "percent_on_the_guest": 5}, "lowest_empty_orbital": {"eV": 6.73, "percent_on_the_guest": 1}}}}}, "structure": {"host": {"relaxed_in": "r²SCAN", "relaxed_by": "our DFT code", "cell": {"a": 5.137, "c": 13.801}, "sites": [["Li", "6a", 0, 0, 0], ["Ta", "6a", 0, 0, 0.2171], ["O", "18b", 0.0471, 0.3436, 0.286]], "starting_structure": "a measured one from the Crystallography Open Database"}, "defect_in_r²SCAN": {"supercell_vectors_Å": [[5.137, -8.898, 0.0], [-5.137, -8.898, 0.0], [-5.137, -2.966, -9.201]], "the_16_nearest_atoms_from_the_guest_by_charge_Å": {"+1": [["Li", -2.02, -0.11, 0.86], ["Ta", 1.13, -1.82, -1.11], ["Ta", 1.05, 1.61, 1.52], ["Li", 1.06, 1.46, -1.73], ["O", -0.51, -1.43, -2.34], ["O", 0.06, 2.79, 0.15], ["O", -0.92, 1.5, -2.24], ["O", -0.58, 1.31, 2.47], ["O", 0.0, -2.9, 0.0], ["O", -0.96, -1.45, 2.34], ["O", 1.93, -0.29, -2.23], ["O", 2.51, 1.62, 0.07], ["O", -2.61, 1.63, 0.07], ["O", 1.99, 0.16, 2.36], ["O", -2.53, -1.77, 0.06], ["O", 2.62, -1.72, 0.05]], "0": [["Li", -2.01, -0.13, 0.86], ["Ta", 1.09, -1.81, -1.07], ["Ta", 1.06, 1.58, 1.54], ["Li", 1.05, 1.42, -1.73], ["O", 0.08, 2.76, 0.15], ["O", -0.55, -1.45, -2.34], ["O", -0.91, 1.49, -2.26], ["O", -0.57, 1.3, 2.48], ["O", -0.94, -1.47, 2.35], ["O", 0.02, -2.94, 0.05], ["O", 1.94, -0.3, -2.23], ["O", 2.53, 1.6, 0.08], ["O", -2.6, 1.6, 0.08], ["O", -2.5, -1.79, 0.06], ["O", 2.0, 0.13, 2.35], ["O", 2.72, -1.8, 0.07]]}}}, "notes": {"on all the methods": ["Charges from +1 to −1 were calculated, in a supercell of 80 atoms whose images lie 10.3 Å apart. There, at one mean-value k-point, away from Γ, VASP relaxed 18 defect structures with PBEsol, and then, with r²SCAN, the best at each charge that the defect held. A relaxation stops, often at its first step in the second functional, once it is predicted to gain under 4 meV more in the first or 8 meV in the second (16 after its first step), and that gain is counted. One that runs out of steps may have up to 50 meV left. The size correction (after Kumagai and Oba) uses a static permittivity of 34 to 39 by axis. Of the structures in PBEsol, 4 began from random distortions, at a charge of +1. Where PBEsol left other forms near the best there, the lowest few were relaxed in r²SCAN too. That stage found no clearly lower state that is counted.", "At a charge of −1 the extra electrons spread widely from each of the search's usual starting structures that settled in PBEsol, whose conduction band lies too low. So four distorted starting structures were relaxed again at a k-point where that band lies 0.28 eV higher. None gave a settled structure with those electrons localised in the gap. A DX centre isn't ruled out.", "Only the nearest neighbours are listed, so longer bonds may be left out.", "Every value leaves out spin–orbit coupling, which in r²SCAN narrows the host's gap by 0.12 eV (3%).", "The host was relaxed with its symmetry kept. On a coarser k-mesh that both codes took, VASP's gap with the supercell's PAW files differs from our DFT code's in HSE06 by −0.098 eV (−1.8%), and in DD-RSH-CAM by −0.198 eV (−3.0%). The conduction-band bottom is set by our DFT code's gap, so depths below it from VASP's cells would change by as much against VASP's own.", "DD-RSH-CAM's share of exact exchange comes from the electronic permittivity in r²SCAN, and wasn't made self-consistent. Fitted to the screening in the random-phase approximation on r²SCAN's bands, its inverse range is 1.42 Å⁻¹.", "The search can still miss a lower structure. In 91 settled defects of a random sample, twelve further random starting structures at each charge that they held lowered the least energy at some Fermi level by over 0.1 eV in 11, in r²SCAN's first supercell. The median of those falls was 0.4 eV (17% of the gap), and the largest 1.9 eV. Counting unstable charges too, 27 of 424 states fell by over 0.1 eV. This record's values include no such further random structures.", "To scale any error here, 0.1 eV is 1.8% of this crystal's gap in HSE06. The tests and other runs of ours that the methods' notes cite mostly used earlier builds of the programs."], "on r²SCAN": ["Aligned by the mean electrostatic potential, HSE06's valence-band top lies 0.72 eV below r²SCAN's, and its conduction-band bottom 0.38 eV above r²SCAN's, whose gap is 4.33 eV with the supercell's settings. Unless it is said below, a deep level stays put while those edges move, so its depth changes by that edge's shift.", "With r²SCAN, VASP also relaxed the states that are stable or nearly so in a larger supercell, of 190 atoms whose images lie 13.7 Å apart, and corrected them likewise. That changed their energies by −0.08 eV at +1 and −0.13 eV at 0 with the electron trapped. The results include those changes, while the structures and the relaxation that follows a capture are the first cell's. Any other charge takes the change of the nearest one that was repeated without a trapped carrier. Counting from the valence-band top, the first cell alone gave (+1/0) at 4.94 eV.", "At the level (+1/0) the electron is localised on a single Ta (one with 1 Cl and 5 O neighbours). Its energy is taken from the orbital that it fills, in the distorted cell with that orbital empty, since r²SCAN would spread it out, and moves with the conduction-band bottom from r²SCAN to HSE06. It isn't known whether the defect can turn negative, since no starting structure put a second electron into the first one's distortion.", "At a charge of +1, it has 2 Li at 2.20 to 2.50 Å and 2 Ta at 2.42 to 2.45 Å, where O had 2 Ta at 1.91 to 2.07 Å and 2 Li at 2.04 to 2.28 Å, and lies 0.4 Å off the site. At a charge of 0 the defect has the localised electron. 64% of its orbital is on one Ta, with 8% on another Ta nearby. The first Ta's 5 bonds to O, of 1.86 to 2.08 Å, lengthen by between 0.00 and 0.10 Å, and its bond to Cl, of 2.42 Å, shortens by 0.05 Å.", "At a charge of 0 the defect can capture a hole from the valence-band top, which frees 4.89 eV. The atoms then move, by 1.8 amu^½ Å in mass-weighted distance, and give 0.84 eV to phonons, so the emission peaks at 4.05 eV. Of that relaxation, 0.38 eV is the correction for the cell's size, mostly for the ions' polarisation beyond it. The motion and its forces are only those within the cell. By the forces that set off that motion, the phonons' mean energy is 86 meV, and so the Huang–Rhys factor is 9.8. That makes the band 0.63 eV wide at half its height in the cold, and 0.66 eV at 300 K. The two states' parabolas cross 4.9 eV up, which is the classical barrier to capture without light. Any error in HSE06's gap passes into these energies. Stiff modes rule the phonons' mean energy, so the Huang–Rhys factor is a lower bound. The hole is taken from its band's edge, though by this method it first traps itself in this crystal, by 0.79 eV, which would lower the zero-phonon line by as much. In our tests of an earlier version of this method in GaN, emission peaks were 0.15 to 0.9 eV too low, or 4 to 26% of its gap.", "Cl₂ and O₂ are taken as no richer than at 1000 K and 1 bar, and all else is at 0 K. With the Fermi level less than 2.26 eV above the valence-band top its energy is below zero, so it would form until it had pushed the Fermi level back.", "The supercell's shape and volume were held, and the strain around this Cl reaches its images, so the formation energies may be too high or too low.", "In such a compound of Ta, HSE06's gap may be too wide as well as too narrow, and the levels' depths err with it. The edges' error also passes into the formation energies of charged states, and of those with a shallow or localised carrier.", "The chemical potentials rest on energies at 0 K in r²SCAN, by our DFT code, of the elements, the host and any competing phases, each relaxed within its symmetry and searched for lower magnetic states in small cells. Those phases were picked from lists of known and predicted crystals by earlier calculations and learned potentials' estimates, so one may have been missed. Unmeasured cells that seem to be only the host with a little of the guest weren't counted.", "The potentials depend on a compound of which our lists have no measured structure. If it isn't really so stable, the defect would usually cost less."], "on HSE06": ["Our DFT code then relaxed the perfect cell and two of the defect's structures in HSE06, on the same lattice. The perfect cell's atoms moved by up to 0.02 Å, which gained 0.08 eV, and the defect's structures were given the same moves beforehand. The valence-band top and the gap of 5.43 eV are HSE06's by our DFT code for the crystal's own cell, whose atoms were relaxed likewise, but on a k-mesh and with its symmetry kept. That narrowed the gap by 0.01 eV.", "At each structure's end our DFT code searched for a lower electronic state, with the net spin free. The atoms were held in that search, so it can miss a state that is lower only once they have moved. For the states that count it found none more than 0.03 eV lower.", "With r²SCAN, VASP also relaxed the states that are stable or nearly so in a larger supercell, of 190 atoms whose images lie 13.7 Å apart, and corrected them likewise. That changed their energies by −0.08 eV at +1 and −0.13 eV at 0. HSE06 wasn't run in that cell, and its energies at those charges are given the same changes. Any other charge takes the change of the nearest one that was repeated without a trapped carrier. Where its own electron is spread and not trapped, that state takes the change of the one without it.", "As the Fermi level rises through the gap, the defect's charge goes from +1 to 0. (+1/0) lies 5.15 eV above the valence-band top and 0.28 eV below the conduction-band bottom. No negative state was found to be stable in the gap (but no starting structure put a second electron into the first one's distortion).", "Counting from the valence-band top, the study from r²SCAN's energies, in HSE06's gap of 5.44 eV on r²SCAN's structure, has (+1/0) at 4.89 eV. That study's energy at a charge of 0 isn't plain r²SCAN's, whose self-interaction tends to spread a carrier. The trapped electron's energy is taken from its orbital, as calculated in the same structure without that carrier.", "At a charge of +1, it has 2 Li at 2.19 to 2.50 Å and 2 Ta at 2.41 to 2.45 Å, where O had 2 Ta at 1.90 to 2.07 Å and 2 Li at 2.05 to 2.28 Å, and lies 0.4 Å off the site. At a charge of 0, with one unpaired electron and 60% of the atoms' spin on one Ta, it has 2 Li at 2.19 to 2.48 Å and 2 Ta at 2.37 to 2.45 Å, where O had 2 Ta at 1.90 to 2.07 Å and 2 Li at 2.05 to 2.28 Å, and lies 0.4 Å off the site.", "The defect's own relaxation in HSE06 gained 0.02 eV at +1 and 0.01 eV at 0. With self-interaction taken out, the study in r²SCAN traps an electron 0.55 eV from the conduction-band bottom, at a charge of 0. Methods can differ by half an eV or more on such a carrier, even on one structure.", "At a charge of 0 the defect can capture a hole from the valence-band top, which frees 5.15 eV. The atoms then move, by 1.9 amu^½ Å in mass-weighted distance, and give 0.90 eV to phonons, so the emission peaks at 4.25 eV. Of that relaxation, 0.37 eV is the correction for the cell's size, mostly for the ions' polarisation beyond it. The motion and its forces are only those within the cell. By the forces that set off that motion, the phonons' mean energy is 87 meV, and so the Huang–Rhys factor is 10. That makes the band 0.66 eV wide at half its height in the cold, and 0.68 eV at 300 K. The two states' parabolas cross 5.0 eV up, which is the classical barrier to capture without light. Any error in HSE06's gap passes into these energies. Stiff modes rule the phonons' mean energy, so the Huang–Rhys factor is a lower bound. This hybrid's light, as it's calculated here, wasn't checked against measurement.", "In such a compound of Ta, HSE06's gap may be too wide as well as too narrow, and the levels' depths err with it."], "on DD-RSH-CAM": ["Our DFT code then relaxed the perfect cell and two of the defect's structures in DD-RSH-CAM, on the same lattice. The perfect cell's atoms moved by up to 0.04 Å, which gained 0.30 eV, and the defect's structures were given the same moves beforehand. The valence-band top and the gap of 6.54 eV are DD-RSH-CAM's by our DFT code for the crystal's own cell, whose atoms were relaxed likewise, but on a k-mesh and with its symmetry kept. That narrowed the gap by 0.01 eV. DD-RSH-CAM's share of exact exchange falls from 100% at short range to 22% at long range, which is the inverse of the crystal's electronic permittivity, and is half way between at 0.3 Å. Where a band edge is made of d levels whose shell isn't full, DD-RSH-CAM's gap can be far too wide: by 1 to 3 eV in the monoxides from MnO to NiO (Liu et al., 2020, J. Phys.: Condens. Matter 32, 015502). In our tests it is 0.7 eV too wide in TiO₂, whose shell is empty, and in LiCoO₂, whose cobalt has no moment, it is 6.5 eV where HSE06 gives 4.2.", "At each structure's end our DFT code searched for a lower electronic state, with the net spin free. The atoms were held in that search, so it can miss a state that is lower only once they have moved. For the states that count it found none more than 0.03 eV lower.", "With r²SCAN, VASP also relaxed the states that are stable or nearly so in a larger supercell, of 190 atoms whose images lie 13.7 Å apart, and corrected them likewise. That changed their energies by −0.08 eV at +1 and −0.13 eV at 0. DD-RSH-CAM wasn't run in that cell, and its energies at those charges are given the same changes. Any other charge takes the change of the nearest one that was repeated without a trapped carrier. Where its own electron is spread and not trapped, that state takes the change of the one without it.", "As the Fermi level rises through the gap, the defect's charge goes from +1 to 0. (+1/0) lies 5.87 eV above the valence-band top and 0.67 eV below the conduction-band bottom. No negative state was found to be stable in the gap (but no starting structure put a second electron into the first one's distortion).", "Counting from the valence-band top, the study from r²SCAN's energies, in HSE06's gap of 5.4 eV, has (+1/0) at 4.89 eV. That puts (+1/0) 0.55 eV below HSE06's conduction-band bottom. That study's energy at a charge of 0 isn't plain r²SCAN's, whose self-interaction tends to spread a carrier. The trapped electron's energy is taken from its orbital, as calculated in the same structure without that carrier.", "At a charge of +1, it has 2 Li at 2.19 to 2.50 Å and 2 Ta at 2.41 to 2.45 Å, where O had 2 Ta at 1.90 to 2.06 Å and 2 Li at 2.06 to 2.29 Å, and lies 0.4 Å off the site. At a charge of 0, with one unpaired electron and 65% of the atoms' spin on one Ta, it has 2 Li at 2.19 to 2.49 Å and 2 Ta at 2.35 to 2.45 Å, where O had 2 Ta at 1.90 to 2.06 Å and 2 Li at 2.06 to 2.29 Å, and lies 0.4 Å off the site.", "The defect's own relaxation in DD-RSH-CAM gained 0.03 eV at +1 and 0.04 eV at 0. With self-interaction taken out, the study in r²SCAN traps an electron 0.55 eV from the conduction-band bottom, at a charge of 0. Methods can differ by half an eV or more on such a carrier, even on one structure.", "At a charge of 0 the defect can capture a hole from the valence-band top, which frees 5.87 eV. The atoms then move, by 2.0 amu^½ Å in mass-weighted distance, and give 1.07 eV to phonons, so the emission peaks at 4.80 eV. Of that relaxation, 0.39 eV is the correction for the cell's size, mostly for the ions' polarisation beyond it. The motion and its forces are only those within the cell. By the forces that set off that motion, the phonons' mean energy is 88 meV, and so the Huang–Rhys factor is 12. That makes the band 0.72 eV wide at half its height in the cold, and 0.75 eV at 300 K. The two states' parabolas cross 5.4 eV up, which is the classical barrier to capture without light. Any error in DD-RSH-CAM's gap passes into these energies. Stiff modes rule the phonons' mean energy, so the Huang–Rhys factor is a lower bound. This hybrid's light, as it's calculated here, wasn't checked against measurement."]}, "run_times": ["HSE06 single point, with a search for lower states, in our DFT code, 2 runs (80 atoms): 133 to 482 s each on 8 vCPUs (AMD EPYC).", "HSE06 relaxation, with a search for lower states, in our DFT code, 3 runs (80 atoms): 239 to 1,069 s each on 8 vCPUs (AMD EPYC).", "HSE06 band edges of the host in our DFT code (10 atoms): 16 s on 16 vCPUs (AMD EPYC).", "HSE06 relaxation of the host's own cell in our DFT code (10 atoms): 72 s on 8 vCPUs (Intel Xeon).", "HSE06 band edges of the host in our DFT code (10 atoms): 183 s on 8 vCPUs (Intel Xeon).", "DD-RSH-CAM single point, with a search for lower states, in our DFT code, 2 runs (80 atoms): 249 to 613 s each on 8 vCPUs (AMD EPYC).", "DD-RSH-CAM relaxation, with a search for lower states, in our DFT code, 3 runs (80 atoms): 610 to 1,694 s each on 8 vCPUs (AMD EPYC).", "DD-RSH-CAM band edges of the host in our DFT code (10 atoms): 32 s on 16 vCPUs (AMD EPYC).", "DD-RSH-CAM relaxation of the host's own cell in our DFT code (10 atoms): 115 s on 8 vCPUs (AMD EPYC).", "DD-RSH-CAM band edges of the host in our DFT code (10 atoms): 120 s on 8 vCPUs (AMD EPYC).", "HSE06 single point of a reference in our DFT code, 2 runs (2 atoms): 6 to 10 s each on 8 vCPUs (AMD EPYC).", "r²SCAN single point, with a search for lower states, in our DFT code, 3 runs (80 atoms): 49 to 76 s each on 8 vCPUs (AMD EPYC, Intel Xeon).", "r²SCAN single point of a reference in our DFT code, 2 runs (2 atoms): 4 to 9 s each on 8 vCPUs (AMD EPYC)."]}